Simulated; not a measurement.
{"molecule": "Rh(CO)2(NO)", "what": "The cross section and rate for the ionisation of dicarbonyl(nitrosyl)rhodium by electrons, with its polarisability, in the gas", "formula": "C2NO3Rh", "ligands": {"CO": "carbonyl", "NO": "nitrosyl"}, "about": "Each species is calculated as one molecule in vacuum, in its lowest form found. Molecules are chosen to fill series, and some have never been made.", "series": ["The ions of M(CO)2(NO), in the gas", "The ions of Rh(CO)ₙ(NO), in the gas"], "method": {"structure": "The lowest form found of the neutral, a singlet, from starts that the learned potential OrbMol-v2 proposed. It was relaxed in ωB97X-D3(BJ), in PySCF.", "cross_section": "The binary-encounter-Bethe (BEB) model of Kim and Rudd (Phys. Rev. A 50, 3954), a formula with no fitted constant, on the binding and kinetic energies of Hartree–Fock orbitals from PySCF 2.15.1. Those are in def2-TZVP. The level with the largest share (88%) of the orbital that ωB97X-D3(BJ)'s ion lacks is moved to ωB97M-V's vertical ionisation energy, as is any that lies above that, and the others keep Hartree–Fock's energies, which are often too deep. The rates depend strongly on those levels, so they're rougher than the peak. It's the total over all the ions that a collision gives, but leaves out excitation followed by autoionisation. Orbitals of like energies are listed together. Atoms beyond Ne have that basis uncontracted, and SBKJC core potentials, after Huo and Kim (Chem. Phys. Lett. 319, 576). Ionisation from those cores is left out.", "on_G₀W₀'s_levels": "The same sum, on ωB97X-D3(BJ)'s orbitals in that basis, with their binding energies from PySCF's G₀W₀ (density-fitted, by analytic continuation), and with no level moved. Each estimates a band of the photoelectron spectrum, without spin–orbit coupling, though beyond about 20 eV a real band often breaks up into satellites. Levels that DFT puts deeper than 40 eV only keep DFT's energies, and are marked so. A level's make-up is Löwdin's, in the free atoms' orbitals.", "dipole_and_polarisability": "ωB97M-V without its VV10 term, in PySCF, with all electrons in x2c-TZVPPall and diffuse functions. The polarisability is the electronic part alone, from the dipole in small static fields."}, "checks_against_measurements": ["On 1 measured peak cross section of a transition metal's compound, BEB on Hartree–Fock's levels is off by 0.30 Å² (2.0%), but that is too few to judge. BEB on G₀W₀'s levels is off by 9.7%.", "The rates, and the cross sections away from the peak, aren't checked.", "On 23 measured first photoelectron bands of transition metals' compounds (mostly closed shells), G₀W₀ is off by a mean of 0.25 eV (2.6%) and at most 0.7 eV, which passes the limit of 5% that was set beforehand. Their deeper levels aren't checked.", "On 16 measured polarisabilities (of hydrides, halides, three metallocenes and OsO4), ωB97M-V is off by a mean of 0.31 Å³ (3.6%), which passes the limit of 6% that was set beforehand, as do its trends. It had no case like this one, so this counts as unchecked."], "doubts": ["Some of these results are doubtful; see the notes after them."], "vertical_ionisation_energy_eV": {"ωB97M-V": 8.6, "PBE0-D3(BJ)": 8.74, "r²SCAN-D4": 8.9, "B2GP-PLYP-D3(BJ)": 9.47, "CCSD(T)": 8.9}, "Hartree–Fock_orbitals_[binding_eV,kinetic_eV,electrons]": [[9.3, 57.2, 2], [10.2, 63.9, 2, "moved to the ionisation energy"], [11.1, 66.8, 2], [11.5, 71.1, 4], [17.9, 52.9, 10], [18.3, 52.0, 4], [19.3, 54.4, 2], [20.4, 66.3, 2], [22.5, 69.6, 4], [26.1, 72.3, 2], [41.8, 78.1, 4], [43.1, 76.3, 2], [64.8, 64.7, 6], [102.2, 43.2, 2], [310.3, 436.2, 4], [428.3, 602.3, 2], [562.6, 794.4, 6]], "BEB_cross_section_Å²": {"10 eV": 0.234, "12 eV": 0.801, "15 eV": 1.95, "20 eV": 3.8, "30 eV": 7.65, "50 eV": 11.4, "70 eV": 12.7, "100 eV": 13.0, "200 eV": 11.2, "500 eV": 7.04, "1000 eV": 4.39}, "its_peak": {"eV": 93, "Å²": 13.0}, "BEB_rate_coefficient_for_Maxwellian_electrons_m³_per_s": {"kT = 2 eV": {"value": 4e-16, "with_the_methods'_highest_and_lowest_ionisation_energies": [3.1e-16, 4e-16]}, "kT = 3 eV": {"value": 2.7e-15, "with_the_methods'_highest_and_lowest_ionisation_energies": [2.3e-15, 2.7e-15]}, "kT = 5 eV": {"value": 1.6e-14, "with_the_methods'_highest_and_lowest_ionisation_energies": [1.4e-14, 1.6e-14]}, "kT = 10 eV": {"value": 8e-14, "with_the_methods'_highest_and_lowest_ionisation_energies": [7.5e-14, 8e-14]}}, "on_G₀W₀'s_levels": {"G₀W₀_levels_[binding_eV,kinetic_eV,electrons,make-up]": [[8.6, 63.9, 2, "77% Rh 4d"], [9.0, 61.2, 2, "31% O 2p, 27% Rh 4d"], [9.3, 67.9, 4, "77% Rh 4d"], [10.0, 69.5, 2, "75% Rh 4d, 20% O 2p"], [15.7, 54.7, 4, "31% O 2p, 24% C 2p"], [16.3, 53.9, 8, "65% O 2p, 29% C 2p"], [16.9, 54.8, 4, "50% O 2p, 42% N 2p"], [17.9, 69.2, 2, "46% O 2p"], [19.3, 68.3, 4, "48% O 2p, 21% C 2s"], [22.4, 73.9, 2, "37% N 2s, 21% O 2s"], [35.3, 79.3, 4, "57% O 2s"], [36.9, 77.7, 2, "46% O 2s, 26% N 2s"], [56.8, 65.3, 4, "99% Rh 4p", "DFT's"], [57.7, 64.7, 2, "97% Rh 4p", "DFT's"], [90.4, 43.8, 2, "96% Rh 4s", "DFT's"], [283.5, 435.4, 4, "99% C 1s", "DFT's"], [397.2, 601.5, 2, "100% N 1s", "DFT's"], [525.9, 793.7, 6, "100% O 1s", "DFT's"]], "BEB_cross_section_Å²": {"10 eV": 0.392, "12 eV": 1.4, "15 eV": 2.76, "20 eV": 5.42, "30 eV": 9.96, "50 eV": 14.1, "70 eV": 15.3, "100 eV": 15.5, "200 eV": 13.1, "500 eV": 8.14, "1000 eV": 5.05}, "its_peak": {"eV": 87, "Å²": 15.6}, "BEB_rate_coefficient_for_Maxwellian_electrons_m³_per_s": {"kT = 2 eV": 6.3e-16, "kT = 3 eV": 4e-15, "kT = 5 eV": 2.2e-14, "kT = 10 eV": 1.1e-13}, "agreement": "Its first level, at 8.58 eV, is within 1% of ωB97M-V's vertical ionisation energy without its spin–orbit shift. Its peak is 20% above that on Hartree–Fock's levels, and its rate at kT = 3 eV is 50% above theirs."}, "in_ωB97M-V": {"dipole_moment_D": 0.34, "mean_polarisability_Å³": 12.8}, "atoms_in_ωB97X-D3(BJ)_Å": "Rh 0.000 0.000 0.000; C -1.417 -0.774 -1.078; O -2.203 -1.223 -1.761; C -0.886 0.164 1.734; O -1.349 0.287 2.761; N 1.630 0.431 -0.528; O 2.673 0.696 -0.922", "notes_on_the_results": {"doubts": ["In the reference determinant of CCSD(T), Rh(CO)2(NO)⁺ at the neutral's structure is a mixture of spins (⟨S²⟩ is 1.02, against 0.75 for a pure doublet), which makes CCSD(T) and B2GP-PLYP-D3(BJ) less sure."]}, "run_times": ["ωB97X-D3(BJ) relaxations of a neutral species, with its vibrations, and its single points in four functionals and with spin–orbit coupling, and its ions at that structure, its Hartree–Fock orbitals and its dipole in small fields, in PySCF (7 atoms): 642 s on 8 vCPUs (AMD EPYC).", "ωB97X-D3(BJ) single points of a neutral and its cation, with the neutral's Hartree–Fock orbitals and G0W0 levels, in PySCF (7 atoms): 82 s on 4 vCPUs (Intel Xeon)."]}